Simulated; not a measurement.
{"formula": "Ca3Au2Sn", "space_group": "P4/mmm", "property": "Bader charges", "method": {"name": "r²SCAN, with Bader's analysis of the density", "program": "our DFT code", "known_error": "In our tests on over 100 crystals, our DFT code's and VASP's mean charges of an element differed by 0.01 e in the median, and by about 0.3 e at most, in perchlorates, where our DFT code's match a calculation with all the electrons."}, "notes": ["A Bader charge is not an oxidation state: in a salt it's usually smaller, and in an alloy it also counts how the atoms share the space.", "Our own script averages the atoms' charges, and gives any maximum of the density on a bond between two like atoms of a non-metal or metalloid to those atoms.", "Electrons between the atoms, as in an electride, count as an atom's unless the density has a maximum there.", "The values leave out spin–orbit coupling."], "structure": {"cell": {"a": 3.617, "c": 11.437}, "sites": [["Ca", "1a", 0, 0, 0], ["Ca", "2g", 0, 0, 0.3158], ["Au", "2h", 0.5, 0.5, 0.1592], ["Sn", "1d", 0.5, 0.5, 0.5]], "relaxed_in": "r²SCAN", "starting_structure": "a calculated one from the Alexandria database"}, "values": {"mean_charges_e": {"Ca": 1.37, "Au": -1.41, "Sn": -1.29}, "mean_basin_volumes_Å3": {"Ca": 14.2, "Au": 33.8, "Sn": 39.5}}, "ground_state": {"method": "r²SCAN", "program": "our DFT code", "energy_above_hull_meV_per_atom": 35, "magnetic_order": "none"}, "run_times": {"this_property": ["Our DFT code, r²SCAN single point with Bader charges (6 atoms, 588 k-points): 13 s on 4 vCPUs (AMD EPYC)."]}}